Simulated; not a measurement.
{"formula": "Zr2Co3Al", "space_group": "P6_3/mmc", "property": "orbital make-up of the electronic states", "method": {"name": "r²SCAN, with Löwdin's projections of the states", "program": "our DFT code", "known_error": "In our tests on 61 crystals, our DFT code and VASP agreed within 0.05 eV on a centre and 1 point on a share nine times in ten, but another choice of orbitals often changes a share by 10 to 60% of itself, and typically moves a centre by 0.1 eV, or by 0.3 for an early metal's d and 0.7 for a metal's p."}, "notes": ["Our DFT code projects the states on free atoms' orbitals, made orthogonal by Löwdin's method, and our own script averages over energy, so counts and shares are approximate.", "A shell's centre is the mean energy of the middle 80% of its filled states, over all its element's atoms, and its marks are the means around their 10% and 90% points. Its count includes its share of the bonds, so a formally empty shell has one too.", "Energies are from the Fermi level, and states are counted down to −12 eV, or −17 for Zr 4d and Al 3p. A shell may have gaps between its marks, so its centre is a mean and needn't be a level. Weight in a distant band can pull a mark far out, and the centre too.", "Densities of states are of both spins, and are converged to about 5%, except beside narrow peaks and in dips. Those at the Fermi level are averaged over about 0.1 eV, so beside a steep edge they take in its tail.", "The rest of the states lies in shells that aren't named, such as most elements' outer s, or in no orbital, as between the atoms. Most metals' empty p shells aren't projected on, so their neighbours' counts and shares take in part of that weight.", "The remaining notes are on the crystal's structure and ground state.", "r²SCAN puts the magnetic metals Cr, Fe and Co too low in energy beside many of their compounds, so one that has been made can seem unstable, most of all where that element is among its competing phases.", "r²SCAN can give a metal moments that are too large, or that the real one lacks, and can choose the wrong order."], "caution": "The crystal's structure or ground state is in some doubt; see the notes after the results.", "values": {"filled_shells": {"Zr 4d": {"electrons_per_atom": 3.2, "centre_eV": -2.3, "lower_mark_eV": -4.6, "upper_mark_eV": -0.5}, "Co 3d": {"electrons_per_atom": 7.8, "centre_eV": -2.09, "lower_mark_eV": -3.6, "upper_mark_eV": -0.7}, "Al 3p": {"electrons_per_atom": 2.5, "centre_eV": -3.13, "lower_mark_eV": -5.6, "upper_mark_eV": -0.7}}, "states_at_the_fermi_level_per_eV_per_atom": 0.75, "mean_states_per_eV_per_atom_in_ranges_from_the_fermi_level": {"−1.5 to 0 eV": 1.19, "−0.3 to 0 eV": 0.75, "0 to 0.3 eV": 0.8, "0 to 1.5 eV": 1.06}, "shares_at_the_fermi_level_percent": {"Co 3d": 49, "Zr 4d": 33, "Al 3p": 8, "the rest": 10}, "states_at_the_fermi_level_per_eV_per_atom_of_its_element": {"Zr 4d": 0.74, "Co 3d": 0.74, "Al 3p": 0.36}}, "structure": {"cell": {"a": 5.085, "c": 7.776}, "sites": [["Zr", "4f", "1/3", "2/3", 0.0605], ["Co", "6h", 0.8293, 0.6586, 0.25], ["Al", "2a", 0, 0, 0]], "relaxed_in": "r²SCAN", "starting_structure": "a calculated one from the Open Quantum Materials Database"}, "ground_state": {"method": "r²SCAN", "program": "our DFT code", "energy_above_hull_meV_per_atom": 117, "magnetic_order": "ferrimagnetic"}, "notes_on_the_results": {"notes": ["Within 1.5 eV of the Fermi level the density of states, per eV and atom and averaged over about 0.1 eV, is highest (1.55) at −0.80 eV. Within 1.5 eV of the Fermi level it is lowest (0.74) at −0.20 eV.", "The remaining notes are on the crystal's structure and ground state.", "In its magnetic order, a distortion strains the crystal by up to 2.1% and shifts atoms by up to 0.01 Å, which is averaged out in the structure that is given."]}, "run_times": {"this_property": ["Our DFT code, r²SCAN single point with density of states (12 atoms, 320 k-points, 2,025-point k-mesh for the density of states, spin-polarised): 64 s on 16 vCPUs (AMD EPYC)."]}}